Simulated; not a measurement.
{"formula": "Ag2AuAlF6", "space_group": "C2/m", "property": "elastic stiffness", "method": {"name": "r²SCAN, from the stresses under strains of about 1% with the atoms relaxed, at 0 K", "program": "dft", "known_error": "In our tests of r²SCAN on semiconductors and insulators without moments, the bulk modulus was typically 6% from the measured one (167 crystals), and the shear modulus 4%, mostly too high (57)."}, "notes": ["The constants are the independent ones, in Voigt's notation, with x along a and y in the plane of a and b.", "The first three moduli are a polycrystal's, as Hill's means of Reuss's and Voigt's bounds, and they give the sound speeds and the Debye temperature. The hydrostatic bulk modulus is a single crystal's, in the limit of zero pressure. The minimum conductivity is Cahill's estimate of what vibrations alone would carry in the same solid fully disordered, at high temperature, and isn't the crystal's.", "An elastically stable crystal can still have unstable vibrations.", "The values leave out spin–orbit coupling.", "The remaining notes are on the crystal's structure and ground state.", "r²SCAN puts Cu's and Ag's filled d levels too high, so such a compound's gap is typically 1 to 2 eV too narrow, and can close."], "caution": "Some of these results are doubtful; see the notes after them.", "values": {"bulk_modulus_GPa": 59.4, "shear_modulus_GPa": 18.7, "young_modulus_GPa": 50.9, "poisson_ratio": 0.36, "elastically_stable": true, "elastic_constants_GPa": {"C11": 154, "C12": 33.5, "C13": 60.5, "C22": 66.1, "C23": 46.3, "C33": 87.9, "C44": 14.6, "C55": 32.6, "C66": 12.5, "C15": 44.1, "C25": 0.4, "C35": 8.0, "C46": -5.7}, "density_g_per_cm3": 6.79, "hydrostatic_bulk_modulus_GPa": 53.4, "bulk_modulus_bounds_GPa": [53.4, 65.4], "shear_modulus_bounds_GPa": [14.4, 23.1], "universal_anisotropy_index": 3.3, "bulk_over_shear_modulus": 3.17, "young_moduli_along_x_y_z_GPa": [64.6, 40.7, 44.5], "linear_compressibilities_along_x_y_z_per_TPa": [5.45, 10.4, 2.91], "longitudinal_sound_speed_km_per_s": 3.52, "transverse_sound_speed_km_per_s": 1.66, "mean_sound_speed_km_per_s": 1.87, "debye_temperature_K": 234, "minimum_lattice_thermal_conductivity_W_per_m_K": 0.67}, "structure": {"cell": {"a": 6.937, "b": 8.334, "c": 5.043, "beta": 111.84}, "sites": [["Ag", "4g", 0, 0.1757, 0], ["Au", "2c", 0, 0, 0.5], ["Al", "2d", 0, 0.5, 0.5], ["F", "4i", 0.3141, 0, 0.6873], ["F", "8j", 0.149, 0.3477, 0.7383]], "relaxed_in": "r²SCAN", "starting_structure": "a calculated one from the Alexandria database"}, "ground_state": {"method": "r²SCAN", "program": "dft", "energy_above_hull_meV_per_atom": 47, "magnetic_order": "none"}, "notes_on_the_results": {"notes": ["The crystal is so anisotropic that its polycrystal's shear modulus, and what follows from that, is only a rough guide."]}, "run_times": {"this_property": ["r²SCAN relaxation in a fixed cell for the elastic constants, 9 runs (10 atoms, 144 k-points): from 4 s (2 steps) to 15 s (5 steps) on 16 vCPUs (AMD EPYC), summing to 98 s."]}}